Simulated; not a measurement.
{"formula": "Li10N3Br", "space_group": "P-6m2", "property": "surface energy and band edges", "of": {"face": "(0 0 0 1)", "terminations": ["Li3Br, with Li7N3 at 1.92 Å beneath it as cut", "Li7N3, with Li3Br at 1.92 Å beneath it as cut"]}, "method": {"name": "r²SCAN on a slab", "program": "dft"}, "notes": ["The slab's two sides differ, so its energy and stress are their means, and any pair of numbers is in the order of the terminations.", "The slab is bare and stoichiometric. A learned potential (PET-OMat) chose its cut.", "The remaining notes are on the crystal's structure and ground state.", "The gap in r²SCAN is typically 20 to 30% too narrow, by our tests."], "caution": "Some of these results are doubtful; see the notes after them.", "values": {"mean_surface_energy_J_per_m2": null, "ionisation_energy_eV": null, "electron_affinity_eV": null}, "structure": {"cell": {"a": 7.363, "c": 3.846}, "sites": [["Li", "1a", 0, 0, 0], ["Li", "3j", 0.1653, 0.8347, 0], ["Li", "3j", 0.5547, 0.4453, 0], ["Li", "3k", 0.8415, 0.1585, 0.5], ["N", "3j", 0.8419, 0.1581, 0], ["Br", "1d", "1/3", "2/3", 0.5]], "relaxed_in": "r²SCAN", "starting_structure": "a calculated one from the Materials Project", "slab": {"atoms": 70, "thickness_A": 19.2, "surface_cell": {"a": 7.36, "b": 7.36, "gamma": 120.0}}}, "ground_state": {"method": "r²SCAN", "program": "dft", "energy_above_hull_meV_per_atom": 0, "magnetic_order": "none"}, "notes_on_the_results": {"notes": ["Those differ slightly, which adds to the error of any difference between the runs, and can by itself fail a check.", "As cut, the slab has an electric field inside, from a polar cut or from charge that passes between its sides, and it wasn't relaxed. Another termination of this face needn't have one. Such a field tilts a slab's levels, and makes its energy depend on its thickness. So its figures are unreliable, and none is given as a value.", "The cut breaks 6.4 Li–Br (2.88 Å) and 6.4 Li–N (1.92 Å) bonds per nm², besides 6.4 Li–Br (3.42 Å) contacts, for the two new faces together."], "on_the_method": {"known_error": "None applies, since it gives no value."}}, "run_times": {"this_property": ["The learned potential PET-OMat, first guess at the structure, which DFT may not use (14 atoms): 9 s on 4 vCPUs (Intel Xeon).", "The learned potential PET-OMat, screening and relaxations of candidate slabs, 6 runs (at most 128 atoms): from 87 s (1 face) to 6.9 min (10 faces) on 16 vCPUs, summing to 17 min.", "r²SCAN single point (42 atoms, 18 k-points, cell with vacuum): 95 s on 4 vCPUs (Intel Xeon).", "r²SCAN single point (42 atoms, 120 k-points, cell with vacuum): 66 s on 16 vCPUs (AMD EPYC).", "r²SCAN single point, 8 runs: from 6 s (14 atoms, 63 k-points) to 25 s (28 atoms, 48 k-points) on 4 vCPUs (Intel Xeon), summing to 1.9 min.", "r²SCAN single point, 26 runs: from 7 s (14 atoms, 1,088 k-points) to 4.5 min (168 atoms, 35 k-points, cell with vacuum) on 16 vCPUs, summing to 27 min.", "r²SCAN single point with band energies (14 atoms, 54 k-points, bands at 1 k-point): 6 s on 4 vCPUs (Intel Xeon).", "HSE06 single point (14 atoms, 54 k-points): 8 s on 16 vCPUs (AMD EPYC).", "Together these used 12 vCPU-hours.", "These runs were for 10 cuts of its faces together."]}}